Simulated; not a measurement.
{"formula": "La2RhZn3", "space_group": "Pmm2", "property": "Bader charges", "method": {"name": "r²SCAN, with Bader's analysis of the density", "program": "our DFT code", "known_error": "In our tests on over 100 crystals, our DFT code's and VASP's mean charges of an element differed by 0.01 e in the median, and by about 0.3 e at most, in perchlorates, where our DFT code's match a calculation with all the electrons."}, "notes": ["Sites are numbered by element in the order of the structure's list, and are given only where an element's atoms differ by 0.05 e or more.", "A Bader charge is not an oxidation state: in a salt it's usually smaller, and in an alloy it also counts how the atoms share the space.", "Our own script averages the atoms' charges, and gives any maximum of the density on a bond between two like atoms of a non-metal or metalloid to those atoms.", "Electrons between the atoms, as in an electride, count as an atom's unless the density has a maximum there."], "structure": {"cell": {"a": 3.952, "b": 4.512, "c": 7.577}, "sites": [["La", "1a", 0, 0, 0], ["La", "1b", 0, 0.5, 0.4545], ["Rh", "1c", 0.5, 0, 0.2954], ["Zn", "1c", 0.5, 0, 0.6394], ["Zn", "1d", 0.5, 0.5, 0.1339], ["Zn", "1d", 0.5, 0.5, 0.7998]], "relaxed_in": "r²SCAN", "starting_structure": "a calculated one from the Alexandria database"}, "values": {"mean_charges_e": {"La": 1.41, "Rh": -1.29, "Zn": -0.51}, "charges_of_unlike_sites_e": {"La1": 1.38, "La2": 1.44, "Zn1": -0.5, "Zn2": -0.45, "Zn3": -0.59}, "mean_basin_volumes_Å3": {"La": 23.2, "Rh": 24.9, "Zn": 21.2}}, "ground_state": {"method": "r²SCAN", "program": "our DFT code", "energy_above_hull_meV_per_atom": 40, "magnetic_order": "none"}, "run_times": {"this_property": ["Our DFT code, r²SCAN single point with Bader charges (6 atoms, 700 k-points): 56 s on 4 vCPUs (AMD EPYC)."]}}